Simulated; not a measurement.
{"formula": "LaAu2", "space_group": "P6/mmm", "property": "Mössbauer parameters", "of": {"nucleus": "197Au"}, "method": {"name": "r²SCAN", "program": "dft", "known_error": "Those of linear gold(I) were 11 to 38% too small, and those of square-planar gold(III) up to 1.9 mm/s off, most of all where the measured one is near zero."}, "notes": ["Spin–orbit coupling is left out, which can move the gradients at and beside Au. In our tests it moved some heavy elements' by next to nothing, and Bi's in Bi₂Se₃ by over half.", "The line was fitted to shifts from −1.47 to +2.45 mm/s, so one outside that range may be further off."], "values": {"sites": {"Au": {"isomer_shift_mm_per_s": null, "quadrupole_splitting_mm_per_s": 3.77, "Vzz_1e21_V_per_m2": 35.6, "asymmetry": 0, "Vzz_axis": "along c"}}}, "structure": {"cell": {"a": 4.757, "c": 3.721}, "sites": [["La", "1a", 0, 0, 0], ["Au", "2d", "1/3", "2/3", 0.5]], "relaxed_in": "r²SCAN", "starting_structure": "a calculated one from the Alexandria database"}, "ground_state": {"method": "r²SCAN", "program": "dft", "energy_above_hull_meV_per_atom": 0, "magnetic_order": "none"}, "notes_on_the_results": {"notes": ["The parameters are for atoms at rest. Velocities are for the γ ray of 77.3 keV. The splitting has the sign of eQVzz, for the ground level's tabulated quadrupole moment Q of +547 mb (Stone, IAEA, INDC(NDS)-0833, 2021).", "At Au the isomer shift comes out as +4.96 mm/s.", "By Löwdin's projections in the DFT code, Au's d orbitals hold 9.66 electrons, and dxy + dx²−y² − (dxz + dyz)/2 − dz² is −0.02, with z along the axis of Vzz. These counts move charge from anions to cations, so they compare only between sites with like neighbours, and to about 0.03 electron. A positive imbalance makes Vzz more positive, but uneven p orbitals, which aren't counted, often outweigh it.", "The isomer shift is against a source in Pt, from the density at the nucleus by a straight line that is fitted to the measured shifts of 12 sites. It misses those by nearly a fifth of their range, so the shift isn't given as a value."]}, "run_times": {"this_property": ["r²SCAN single point with electric field gradients (3 atoms, 17,280 k-points): 90 s on 4 vCPUs (Intel Xeon).", "r²SCAN single point with electric field gradients on a coarser k-mesh as a check (3 atoms, 6,358 k-points): 27 s on 4 vCPUs (Intel Xeon).", "r²SCAN single point (3 atoms, 3,528 k-points): 10 s on 4 vCPUs (AMD EPYC).", "Together these used 8.5 vCPU-minutes."]}}